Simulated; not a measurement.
{"formula": "KNaZnCl4", "space_group": "P2_1/m", "property": "Bader charges", "method": {"name": "r²SCAN+rVV10, with Bader's analysis of the density", "program": "our DFT code", "known_error": "In our tests on over 100 crystals, our DFT code's and VASP's mean charges of an element differed by 0.01 e in the median, and by about 0.3 e at most, in perchlorates, where our DFT code's match a calculation with all the electrons."}, "notes": ["A Bader charge is not an oxidation state: in a salt it's usually smaller, and in an alloy it also counts how the atoms share the space.", "Our own script averages the atoms' charges, and gives any maximum of the density on a bond between two like atoms of a non-metal or metalloid to those atoms.", "The remaining notes are on the crystal's structure and ground state.", "The gap of a halide in r²SCAN+rVV10 is typically 25 to 35% too narrow, by our tests."], "values": {"mean_charges_e": {"K": 0.87, "Na": 0.89, "Zn": 1.15, "Cl": -0.73}, "mean_basin_volumes_Å3": {"K": 21.3, "Na": 9.8, "Zn": 11.9, "Cl": 33.8}}, "structure": {"cell": {"a": 6.621, "b": 6.853, "c": 8.236, "beta": 107.39}, "sites": [["K", "2e", 0.2443, 0.25, 0.0564], ["Na", "2e", 0.2204, 0.25, 0.5549], ["Zn", "2e", 0.7672, 0.25, 0.6769], ["Cl", "2e", 0.5504, 0.25, 0.411], ["Cl", "2e", 0.5786, 0.25, 0.8636], ["Cl", "4f", 0, 0.4974, 0.2722]], "relaxed_in": "r²SCAN+rVV10", "starting_structure": "a calculated one from the Alexandria database"}, "ground_state": {"method": "r²SCAN+rVV10", "program": "our DFT code", "energy_above_hull_meV_per_atom": 16, "magnetic_order": "none"}, "run_times": {"this_property": ["Our DFT code, r²SCAN+rVV10 single point with Bader charges (14 atoms, 120 k-points): 12 s on 16 vCPUs (Intel Xeon)."]}}